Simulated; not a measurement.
{"formula": "InZr2(PO4)3", "space_group": "R-3c", "property": "dielectric response", "method": {"name": "r²SCAN perturbation theory, at 0 K", "program": "dft", "known_error": "In our tests against measurements, in r²SCAN, electronic permittivities under 5, in transition metals' compounds, were typically 10% off (4 crystals), and static ones from 20 to 40 were 16% off (20, mostly measured at room temperature)."}, "notes": ["The indices and the reflectance, at normal incidence, hold well below the gap and above the vibrations, and the polarisability is by Clausius and Mossotti's relation. A single permittivity is a mean over directions, and the single index and the reflectance follow from the mean electronic permittivity. The principal indices are listed lowest first, and the birefringence is their spread.", "Tensors have x along a and y in the plane of a and b, and a Born tensor is that of the atom at its site's listed position, with a row for each direction of the field. An element's sites are numbered in the structure's order.", "The listed frequencies are harmonic, at Γ and transverse, with each degenerate set given once. Stability away from Γ wasn't calculated.", "The remaining notes are on the crystal's structure and ground state.", "The gap in r²SCAN is typically 20 to 30% too narrow, by our tests."], "values": {"static_permittivity": 25.2, "electronic_permittivity": 3.21, "ionic_permittivity": 22.0, "refractive_index": 1.79, "principal_refractive_indices": [1.771, 1.771, 1.83], "birefringence": 0.058, "reflectance_below_the_gap": 0.08, "electronic_polarisability_Å3_per_formula_unit": 27.2, "static_permittivity_tensor": [[12.3, 0, 0], [0, 12.3, 0], [0, 0, 50.8]], "electronic_permittivity_tensor": [[3.14, 0, 0], [0, 3.14, 0], [0, 0, 3.35]], "born_charges_e": [{"site": "In", "mean": 1.91, "tensor": [[1.43, 0, 0], [0, 1.43, 0], [0, 0, 2.86]]}, {"site": "Zr", "mean": 5.7, "tensor": [[5.42, -0.25, 0], [0.25, 5.42, 0], [0, 0, 6.27]]}, {"site": "P", "mean": 4.45, "tensor": [[4.71, 0, 0], [0, 4.46, -0.47], [0, -0.27, 4.19]]}, {"site": "O1", "mean": -2.29, "tensor": [[-1.45, 0.9, 0.36], [0.95, -3.29, -0.82], [0.4, -0.85, -2.13]]}, {"site": "O2", "mean": -2.16, "tensor": [[-1.53, 0.65, 0.74], [0.57, -2.41, -1.17], [0.72, -1.18, -2.53]]}], "infrared_active_frequencies_cm-1": [32, 38, 38, 106, 129, 142, 144, 196, 204, 230, 235, 281, 292, 297, 371, 403, 547, 553, 556, 620, 626, 999, 1005, 1017, 1029, 1049, 1181], "permittivity_that_each_adds": [0.27, 13.6, 2.1, 0.02, 0.06, 0.13, 0.2, 0.51, 0.0, 0.19, 0.19, 0.08, 1.57, 1.87, 0.06, 0.09, 0.0, 0.0, 0.01, 0.03, 0.03, 0.67, 0.02, 0.25, 0.0, 0.0, 0.03], "other_optical_frequencies_cm-1": [39, 55, 70, 117, 123, 126, 139, 146, 152, 153, 172, 186, 232, 257, 266, 285, 288, 297, 307, 358, 395, 409, 413, 425, 429, 430, 548, 560, 565, 578, 581, 623, 647, 1006, 1011, 1015, 1024, 1026, 1051, 1052, 1076, 1190, 1213], "highest_polar_longitudinal_frequency_cm-1": 1219}, "structure": {"cell": {"a": 8.738, "c": 24.357}, "sites": [["In", "6b", 0, 0, 0], ["Zr", "12c", 0, 0, 0.1506], ["P", "18e", 0.2858, 0, 0.25], ["O", "36f", 0.0261, 0.2005, 0.9019], ["O", "36f", 0.0491, 0.2122, 0.2002]], "relaxed_in": "r²SCAN", "starting_structure": "a guess, made by putting other elements into another crystal's structure, and relaxing or resizing it with learned potentials"}, "ground_state": {"method": "r²SCAN", "program": "dft", "energy_above_hull_meV_per_atom": 0, "magnetic_order": "none"}, "notes_on_the_results": {"notes": ["Of the 22.0 that the ions add to the mean permittivity, 13.6 comes from the vibration at 38 cm⁻¹ (kinetic energy 72% In and 21% O), 2.10 from that at 38 cm⁻¹ (83% In) and 1.87 from that at 297 cm⁻¹ (62% O and 34% Zr). The lowest vibration that adds 0.1 or more is at 32 cm⁻¹ (96% In), and adds 0.27. The polar vibrations' mean frequency, weighted by what each adds and taken over inverse squares, is 44 cm⁻¹.", "The lowest optical vibration's kinetic energy is 96% In, and the highest one's 65% O and 35% P.", "The structure's symmetry forbids piezoelectricity."]}, "run_times": {"this_property": ["r²SCAN DFPT Γ-point phonons, permittivity and Born charges with their ground state (36 atoms, 25 k-points, further k-points of its own for the field's response): 78 s on 16 vCPUs (AMD EPYC)."]}}